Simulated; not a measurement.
{"formula": "Mg8PdCu2", "space_group": "Immm", "property": "plasma frequency and Fermi velocity", "method": {"name": "r²SCAN", "program": "The DFT code and BoltzTraP2 26.3.1", "known_error": "In our tests on 28 metals, its plasma frequencies missed the measured ones by 13% in the median and were mostly too high, most of all in the magnets Fe and FeSn, at 1.7 and 2.6 times the measured."}, "notes": ["BoltzTraP2 interpolated the bands from 3449 irreducible k-points. The sums over the Fermi surface are at 300 K, without spin–orbit coupling. The plasma frequency is Drude's, unscreened. All electrons are taken to have one mean free path λ, which isn't calculated. Correlations that make electrons heavier are left out."], "structure": {"cell": {"a": 4.441, "b": 7.385, "c": 12.328}, "sites": [["Mg", "4g", 0, 0.3091, 0], ["Mg", "4i", 0, 0, 0.1423], ["Mg", "8l", 0, 0.2189, 0.3426], ["Pd", "2b", 0, 0.5, 0.5], ["Cu", "4j", 0.5, 0, 0.3061]], "relaxed_in": "r²SCAN", "starting_structure": "a calculated one from the Alexandria database"}, "values": {"plasma_frequency_eV": 6.09, "rms_fermi_velocity_1e5_m_per_s": 8.84, "resistivity_times_mean_free_path_1e-16_ohm_m2": 12.3, "lowest_plasma_frequency_eV": 5.58, "highest_plasma_frequency_eV": 6.87, "resistivity_times_mean_free_path_along_best_axis_1e-16_ohm_m2": 10.3, "resistivity_times_mean_free_path_along_worst_axis_1e-16_ohm_m2": 14.2}, "ground_state": {"method": "r²SCAN", "program": "dft", "energy_above_hull_meV_per_atom": 62, "magnetic_order": "none"}, "notes_on_the_results": {"notes": ["The plasma frequency is 6.87 eV along a, 5.74 along b and 5.58 along c, with a root mean square of 6.09. On their own k-mesh, these sums have 0.33 states per eV and atom at the Fermi level.", "The resistivity times λ is 10.3 × 10⁻¹⁶ Ω m² along a, 13.3 along b and 14.2 along c, with a harmonic mean of 12.3."]}, "run_times": {"this_property": ["r²SCAN single point with band energies, 11 runs (11 atoms, 240 k-points): from 9 s (bands at 77 k-points) to 47 s (bands at 320 k-points) on 16 vCPUs, summing to 4.8 min.", "BoltzTraP2, band interpolation and Boltzmann transport, 4 runs (11 atoms, 5 bands): from 9 s (77 irreducible k-points) to 16 s (1,156 irreducible k-points) on 4 vCPUs (Intel Xeon), summing to 46 s.", "BoltzTraP2, band interpolation and Boltzmann transport (11 atoms, 5 bands, 3,449 irreducible k-points): 38 s on 32 vCPUs (AMD EPYC).", "Together these used 1.7 vCPU-hours."]}}